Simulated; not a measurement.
{"formula": "KLi3Pa2Se6", "space_group": "C2/m", "property": "orbital make-up of the electronic states", "method": {"name": "r²SCAN+rVV10, with Löwdin's projections of the states", "program": "our DFT code", "known_error": "In our tests on 61 crystals, our DFT code and VASP agreed within 0.05 eV on a centre and 1 point on a share nine times in ten, but another choice of orbitals often changes a share by 10 to 60% of itself, and typically moves a centre by 0.1 eV, or by 0.3 for an early metal's d and 0.7 for a metal's p."}, "notes": ["Our DFT code projects the states on free atoms' orbitals, made orthogonal by Löwdin's method, and our own script averages over energy, so counts and shares are approximate.", "A shell's centre is the mean energy of the middle 80% of its filled states, over all its element's atoms, and its marks are the means around their 10% and 90% points. Its count includes its share of the bonds, so a formally empty shell has one too.", "Energies are from the valence-band top, and states are counted down to −12 eV, or −17 for K 3p, Pa 6d and Se 4p. A shell may have gaps between its marks, so its centre is a mean and needn't be a level. Weight in a distant band can pull a mark far out, and the centre too.", "In reality the 5f states of Pa are much changed by spin–orbit coupling and by correlation, which are left out, so their figures are only a rough guide.", "The shares of the highest filled and the lowest empty state are means over any states that are degenerate with them. Those within 0.3 eV can differ, since a flatter band nearby can outweigh that state.", "The rest of the states lies in shells that aren't named, such as most elements' outer s, or in no orbital, as between the atoms. Most metals' empty p shells aren't projected on, so their neighbours' counts and shares take in part of that weight.", "The d shell of Pa is wide enough to take in part of the neighbours' states, so its weight in the filled states can be too high.", "These states are calculated without spin–orbit coupling, which would split Se 4p.", "The remaining notes are on the crystal's structure and ground state.", "Few compounds of Pa have been made, so a missing competing phase is likelier than usual.", "A partly filled 5f shell has several states in r²SCAN, and a calculation can end in one that is up to 0.1 eV per atom above the lowest, with another gap and another ranking of the magnetic orders.", "r²SCAN puts the filled 5f levels of protactinium too high and the empty ones too low, so the real gap may be much wider than r²SCAN's.", "With spin–orbit coupling a gap in r²SCAN+rVV10 is usually too narrow, so it needn't be nearer the real one than the gap without.", "r²SCAN+rVV10 can choose the wrong magnetic order, or give one to a crystal that really has none."], "caution": "The crystal's structure or ground state is in some doubt; see the notes after the results.", "values": {"filled_shells": {"K 3p": {"electrons_per_atom": 6.0, "centre_eV": -13.96, "lower_mark_eV": -14.1, "upper_mark_eV": -13.5}, "Pa 6d": {"electrons_per_atom": 2.4, "centre_eV": null, "lower_mark_eV": null, "upper_mark_eV": -2.3}, "Pa 5f": {"electrons_per_atom": 1.8, "centre_eV": -1.02, "lower_mark_eV": -3.1, "upper_mark_eV": 0.0}, "Se 4p": {"electrons_per_atom": 4.7, "centre_eV": -2.95, "lower_mark_eV": -4.4, "upper_mark_eV": -1.8}}, "shares_within_0.3_eV_of_the_valence_band_top_percent": {"Pa 5f": 98, "Se 4p": 1, "Pa 6d": 1, "the rest": 1}, "shares_within_0.3_eV_of_the_conduction_band_bottom_percent": {"Pa 5f": 76, "Pa 6d": 16, "Se 4p": 4, "the rest": 4}, "shares_of_the_highest_filled_state_percent": {"Pa 5f": 98, "Se 4p": 1, "Pa 6d": 1}, "shares_of_the_lowest_empty_state_percent": {"Pa 5f": 79, "Pa 6d": 14, "Se 4p": 3, "the rest": 4}}, "structure": {"cell": {"a": 17.072, "b": 4.21, "c": 8.738, "beta": 99.54}, "sites": [["K", "2a", 0, 0, 0], ["Li", "2c", 0, 0, 0.5], ["Li", "4i", 0.344, 0, 0.2229], ["Pa", "4i", 0.3384, 0, 0.6716], ["Se", "4i", 0.1651, 0, 0.5672], ["Se", "4i", 0.1874, 0, 0.1243], ["Se", "4i", 0.5, 0, 0.7213]], "relaxed_in": "r²SCAN+rVV10", "starting_structure": "a calculated one from the Alexandria database"}, "ground_state": {"method": "r²SCAN+rVV10", "program": "our DFT code", "energy_above_hull_meV_per_atom": 71, "magnetic_order": "antiferromagnetic"}, "notes_on_the_results": {"notes": ["Part of Pa 6d lies far down, among the s bands, which pull its lower mark down to −13.1 eV, and can pull its centre too, which comes out at −4.67 eV, so neither is given as a value.", "The highest energy at which K 3p holds most of the states is −13.79 eV, with no empty range between that and the next filled states.", "The remaining notes are on the crystal's structure and ground state.", "The crystal's relaxation moved far from the starting structure.", "The ground state's moments on protactinium are the spins alone, without the orbital moments that spin–orbit coupling brings. The real moments on protactinium, and their order, may be quite different, or they may vanish.", "The ground state's band edges weren't searched for again with spin–orbit coupling, so its gap with that may be too wide."]}, "run_times": {"this_property": ["Our DFT code, r²SCAN+rVV10 single point with density of states (24 atoms, 4×4×4 k-mesh, 7×7×7 k-mesh for the density of states, spin-polarised): 5.7 min on 16 vCPUs (Intel Xeon)."]}}